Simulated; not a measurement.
{"formula": "Bi3PtO7", "space_group": "C222_1", "property": "band gap", "method": {"name": "HSE06, without phonons or spin–orbit coupling, but for the values that name the coupling", "program": "dft", "known_error": "In our tests HSE06 closed several narrow gaps, of up to 0.3 eV, and an optical one of 0.75 eV. A zero can also be false where the real crystal has a lower symmetry."}, "notes": ["The calculation keeps the crystal's symmetry, so it could miss a gap that needs orbitals or charges to order, or atoms to pair."], "values": {"band_gap_eV": 0.0, "band_gap_with_spin_orbit_eV": 0.0}, "structure": {"cell": {"a": 7.78, "b": 10.632, "c": 7.522}, "sites": [["Bi", "4a", 0.024, 0, 0], ["Bi", "8c", 0.2353, 0.2652, 0.755], ["Pt", "4a", 0.4988, 0, 0], ["O", "4b", 0, 0.1359, 0.25], ["O", "4b", 0, 0.5662, 0.25], ["O", "4b", 0, 0.858, 0.25], ["O", "8c", 0.1859, 0.3731, 0.03], ["O", "8c", 0.1977, 0.3782, 0.4722]], "relaxed_in": "r²SCAN", "starting_structure": "a calculated one from the Alexandria database"}, "ground_state": {"method": "r²SCAN", "program": "dft", "energy_above_hull_meV_per_atom": 50, "band_gap_eV": 0.0, "band_gap_with_spin_orbit_eV": 0.0, "magnetic_order": "none"}, "notes_on_the_results": {"notes": ["When HSE06 is made self-consistent with spin–orbit coupling, there is still no gap.", "The remaining notes are on the crystal's structure and ground state.", "The ground state's Fermi level lies about 0.4 eV below a gap of about 0.7 eV, with 2 holes between them for every 22 atoms."]}, "run_times": {"this_property": ["HSE06 single point with band energies (22 atoms, 48 k-points, bands at 11 k-points): 5.6 min on 16 vCPUs (AMD EPYC).", "HSE06 single point (22 atoms, 48 k-points): 1.8 min on 16 vCPUs (AMD EPYC).", "r²SCAN+SOC single point with band energies (22 atoms, 108 k-points, with a search for the band edges over many further k-points): 49 s on 16 vCPUs (AMD EPYC).", "HSE06+SOC single point with band energies (22 atoms, 48 k-points, bands at 4 k-points): 22 min on 16 vCPUs (AMD EPYC).", "Together these used 8.2 vCPU-hours."]}}